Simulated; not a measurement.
{"formula": "Sc7As2Te2", "space_group": "Imm2", "property": "magnetic ground state among collinear orders", "method": {"name": "r²SCAN", "program": "dft", "known_error": "On metals with no moment on V to Ni or in an f shell in our tests, it told rightly whether a magnet has a net moment or is an antiferromagnet in 4 of 7, gave moments to 7 of 18 that have no magnetic order, and made weak magnets' moments several times too large. Its competing phases and elements may have used one too. Put on one zero, their energies agreed within 0.13 meV per atom in nine of ten, but about one magnetic run in fifty ended in another state."}, "notes": ["The values leave out spin–orbit coupling."], "structure": {"cell": {"a": 3.869, "b": 14.365, "c": 8.75}, "sites": [["Sc", "2a", 0, 0, 0], ["Sc", "4d", 0, 0.1259, 0.4087], ["Sc", "4d", 0, 0.3182, 0.6157], ["Sc", "4d", 0, 0.3434, 0.2389], ["As", "4d", 0, 0.243, 0.9218], ["Te", "2a", 0, 0, 0.6688], ["Te", "2b", 0, 0.5, 0.7595]], "relaxed_in": "r²SCAN", "starting_structure": "a calculated one from the Alexandria database"}, "values": {"magnetic_order": "none", "kind_of_order_is_decided_in_this_method": true, "net_moment_μB_per_formula_unit": 0.0}, "ground_state": {"method": "r²SCAN", "program": "dft", "energy_above_hull_meV_per_atom": 59}, "notes_on_the_results": {"notes": ["No lower state came from starting with parallel or opposed spins."]}}